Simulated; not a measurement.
{"formula": "Cs2AgSbCl6", "space_group": "Fm-3m", "property": "relaxed structure and formation energy", "method": {"name": "r²SCAN+rVV10", "program": "dft", "known_error": "On compounds with a large volume per atom in our tests, it missed measured formation enthalpies by 0.06 eV per atom and volumes by 1.7% on average. Its competing phases and elements may have used any of our builds. Put on one zero, their energies agreed within 0.13 meV per atom in nine of ten, but about one magnetic run in fifty ended in another state."}, "notes": ["A learned potential took the relaxation's first steps, and DFT finished it. No distortion of lower symmetry was looked for, except any that an order of spins or orbitals brings, so the crystal may be unstable against one.", "The values with spin–orbit coupling rest on a further run, with no atom moved. All the others leave it out.", "The hull is built from a list of measured and predicted phases of these elements, in the same method. Most of those were relaxed by a learned potential and then loosely by DFT, which in a few left the potential's cell as it was.", "In our tests the cohesive energies of 22 transition metals missed by 0.4 eV per atom on average, and a compound carries its elements' errors in proportion.", "The formation energy is relative to bcc Cs, fcc Ag, rhombohedral Sb and Cl₂ molecules.", "Our list of phases has no other structure of this formula, so none was compared.", "r²SCAN+rVV10 puts Cu's and Ag's filled d levels too high, so such a compound's gap is typically 1 to 2 eV too narrow, and can close."], "structure": {"cell": {"a": 10.616}, "sites": [["Cs", "8c", 0.25, 0.25, 0.25], ["Ag", "4a", 0, 0, 0], ["Sb", "4b", 0.5, 0.5, 0.5], ["Cl", "24e", 0.2512, 0, 0]], "relaxed_in": "r²SCAN+rVV10", "before_relaxation": {"source": "a measured one from the Crystallography Open Database", "space_group": "Fm-3m", "cell": {"a": 10.664}, "sites": [["Cs", "8c", 0.25, 0.25, 0.25], ["Ag", "4a", 0, 0, 0], ["Sb", "4b", 0.5, 0.5, 0.5], ["Cl", "24e", 0.2537, 0, 0]]}}, "values": {"formation_energy_eV_per_atom": -1.586, "energy_above_hull_meV_per_atom": 0, "cohesive_energy_eV_per_atom": 3.13, "band_gap_eV": 1.56, "gap_is_direct": false, "least_direct_gap_eV": 2.65, "density_g_per_cm3": 3.93, "volume_Å3_per_atom": 29.91, "magnetic_order": "none", "formation_energy_with_spin_orbit_eV_per_atom": -1.581, "band_gap_with_spin_orbit_eV": 1.52, "least_direct_gap_with_spin_orbit_eV": 2.57, "dimensions_of_bonding": 3, "is_polar": false, "nearest_neighbours_Å": {"Sb–Cl": 2.64, "Ag–Cl": 2.67, "Cs–Cl": 3.75}, "neighbours": {"Cs": "12 Cl at 3.75 Å [CsCl₁₂ cuboctahedron]", "Ag": "6 Cl at 2.67 Å [AgCl₆ octahedron]", "Sb": "6 Cl at 2.64 Å [SbCl₆ octahedron]", "Cl": "1 Sb at 2.64 Å, 1 Ag at 2.67 Å (Sb–Cl–Ag 180°) and 4 Cs at 3.75 Å"}, "lowest_mixture_of_other_formulas": [{"formula": "Cs3Sb2Cl9", "space_group": "P-3m1", "share_of_atoms": 0.7, "formation_energy_eV_per_atom": -1.716, "structure_is_from": "the Materials Project"}, {"formula": "CsAgCl2", "space_group": "Cmcm", "share_of_atoms": 0.2, "formation_energy_eV_per_atom": -1.518, "structure_is_from": "the Materials Project"}, {"formula": "AgCl", "space_group": "Fm-3m", "share_of_atoms": 0.1, "formation_energy_eV_per_atom": -0.673, "structure_is_from": "the Materials Project"}], "energy_above_that_mixture_meV_per_atom": -14}, "measured": ["Measured at 213 K: a = 10.664 Å (Tran et al., Materials Horizons, 2017; COD 1546185). The relaxed volume is 1.3% smaller. In the measured cell, the relaxed fractional coordinates put every atom within 0.03 Å of its measured place.", "Measured: volume 30.32 Å³/atom (213 K, diffraction)."], "notes_on_the_results": {"notes": ["Through its 6 Cl, Ag shares corners with 6 Sb. Through its 6 Cl, Sb shares corners with 6 Ag. That count leaves out Cs.", "The relaxed crystal is itself among the listed phases, one from the Materials Project, and the Materials Project or the COD lists a sample in its space group.", "No moments survive from a start with parallel spins.", "The band gap is indirect, from X to L. The least direct gap lies at a point near k = (0.78, 0.44, 0.22). Here k is in the reciprocal axes of the conventional cell."]}, "run_times": {"relaxation_and_ground_state": ["r²SCAN+rVV10 single point, 3 runs (10 atoms): from 7 s (3×3×3 k-mesh) to 10 s (3×3×3 k-mesh, spin-polarised) on 4 vCPUs (AMD EPYC), summing to 26 s.", "r²SCAN+rVV10 relaxation (10 atoms, 3×3×3 k-mesh, 5 steps): 12 s on 4 vCPUs (AMD EPYC).", "r²SCAN+rVV10 single point with band energies, 2 runs (10 atoms, 3×3×3 k-mesh): 8 s (bands at 14 k-points) and 10 s (bands at 22 k-points) on 4 vCPUs (AMD EPYC).", "r²SCAN+rVV10+SOC single point with band energies (10 atoms, 3×3×3 k-mesh, bands at 7 k-points): 7 s on 16 vCPUs (AMD EPYC).", "Together these used 5.6 vCPU-minutes."]}}